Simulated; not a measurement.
{"formula": "Ba2AcNpS6", "space_group": "P2_1/c", "property": "orbital make-up of the electronic states", "method": {"name": "r²SCAN+rVV10, with Löwdin's projections of the states", "program": "our DFT code", "known_error": "In our tests on 61 crystals, our DFT code and VASP agreed within 0.05 eV on a centre and 1 point on a share nine times in ten, but another choice of orbitals often changes a share by 10 to 60% of itself, and typically moves a centre by 0.1 eV, or by 0.3 for an early metal's d and 0.7 for a metal's p."}, "notes": ["Our DFT code projects the states on free atoms' orbitals, made orthogonal by Löwdin's method, and our own script averages over energy, so counts and shares are approximate.", "A shell's centre is the mean energy of the middle 80% of its filled states, over all its element's atoms, and its marks are the means around their 10% and 90% points. Its count includes its share of the bonds, so a formally empty shell has one too.", "Energies are from the valence-band top, and states are counted down to −12 eV, or −17 for Ba 5p, Ac 6d, Np 6d and S 3p. A shell may have gaps between its marks, so its centre is a mean and needn't be a level. Weight in a distant band can pull a mark far out, and the centre too.", "In reality the 5f states of Np are much changed by spin–orbit coupling and by correlation, which are left out, so their figures are only a rough guide.", "The shares of the highest filled and the lowest empty state are means over any states that are degenerate with them. Those within 0.3 eV can differ, since a flatter band nearby can outweigh that state.", "The rest of the states lies in shells that aren't named, such as most elements' outer s, or in no orbital, as between the atoms. Most metals' empty p shells aren't projected on, so their neighbours' counts and shares take in part of that weight.", "The empty d shell of Ba is projected on for the shares, and not for the counts.", "The d shells of Ba, Ac and Np are wide enough to take in part of the neighbours' states, so their weight in the filled states can be too high.", "The f shell of Ac is empty in the free atom, so its count is mixed in from other states, and its weight in the filled states depends much on the projection.", "These states are calculated without spin–orbit coupling, which would split Ba 5p.", "The remaining notes are on the crystal's structure and ground state.", "A partly filled 5f shell has several states in r²SCAN, and a calculation can end in one that is up to 0.1 eV per atom above the lowest, with another gap and another ranking of the magnetic orders.", "The ground state's moments on neptunium are the spins alone, without the orbital moments that spin–orbit coupling brings. The real moments on neptunium, and their order, may be quite different, or they may vanish.", "r²SCAN puts the filled 5f levels of neptunium too high and the empty ones too low, so the real gap may be much wider than r²SCAN's.", "r²SCAN+rVV10 can choose the wrong magnetic order, or give one to a crystal that really has none."], "values": {"filled_shells": {"Ba 5p": {"electrons_per_atom": 6.0, "centre_eV": -12.25, "lower_mark_eV": -12.7, "upper_mark_eV": -11.0}, "Ac 6d": {"electrons_per_atom": 1.9, "centre_eV": null, "lower_mark_eV": null, "upper_mark_eV": -1.2}, "Ac 5f": {"electrons_per_atom": 0.5, "centre_eV": -2.26, "lower_mark_eV": -9.7, "upper_mark_eV": -0.7}, "Np 6d": {"electrons_per_atom": 2.6, "centre_eV": null, "lower_mark_eV": null, "upper_mark_eV": -1.9}, "Np 5f": {"electrons_per_atom": 3.9, "centre_eV": -1.09, "lower_mark_eV": -1.9, "upper_mark_eV": -0.2}, "S 3p": {"electrons_per_atom": 4.8, "centre_eV": -1.77, "lower_mark_eV": -3.0, "upper_mark_eV": -0.7}}, "shares_within_0.3_eV_of_the_valence_band_top_percent": {"Np 5f": 66, "S 3p": 28, "Ba 5d": 3, "Ac 6d": 1, "Ac 5f": 1, "the rest": 1}, "shares_within_0.3_eV_of_the_conduction_band_bottom_percent": {"Np 5f": 69, "S 3p": 22, "Ac 6d": 3, "Ba 5d": 2, "Ac 5f": 1, "the rest": 3}, "shares_of_the_highest_filled_state_percent": {"Np 5f": 57, "S 3p": 38, "Ba 5d": 3, "Ac 5f": 1, "the rest": 1}, "shares_of_the_lowest_empty_state_percent": {"Np 5f": 59, "S 3p": 29, "Ac 6d": 3, "Ba 5d": 2, "Ac 5f": 1, "the rest": 6}}, "structure": {"cell": {"a": 7.317, "b": 7.682, "c": 12.732, "beta": 124.46}, "sites": [["Ba", "4e", 0.2724, 0.0694, 0.7507], ["Ac", "2a", 0, 0, 0], ["Np", "2d", 0.5, 0, 0.5], ["S", "4e", 0.1576, 0.0359, 0.2664], ["S", "4e", 0.2637, 0.6832, 0.0528], ["S", "4e", 0.3789, 0.2142, 0.0592]], "relaxed_in": "r²SCAN+rVV10", "starting_structure": "a calculated one from the Alexandria database"}, "ground_state": {"method": "r²SCAN+rVV10", "program": "our DFT code", "energy_above_hull_meV_per_atom": 101, "magnetic_order": "antiferromagnetic"}, "notes_on_the_results": {"notes": ["Part of Ac 6d lies far down, among the s bands, which pull its lower mark down to −11.8 eV, and can pull its centre too, which comes out at −3.90 eV, so neither is given as a value.", "Part of Np 6d lies far down, among the s bands, which pull its lower mark down to −11.8 eV, and can pull its centre too, which comes out at −4.27 eV, so neither is given as a value.", "The highest energy at which Ba 5p holds most of the states is −12.20 eV, and the next band begins 0.10 eV above that."]}, "run_times": {"this_property": ["Our DFT code, r²SCAN+rVV10 single point with density of states, 2 runs (40 atoms, 36 k-points, 200-point k-mesh for the density of states, spin-polarised): 9.7 to 11 min each on 16 vCPUs (Intel Xeon).", "Of these, the runs added for the analysis of the shells (methods run: r²SCAN+rVV10) used 2.9 vCPU-hours.", "Of these, the runs added for the analysis of the band edges (methods run: r²SCAN+rVV10) used 2.6 vCPU-hours.", "A calculation may also rest on runs that weren't added for it."]}}